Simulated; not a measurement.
{"film": "amorphous In–Ga–Zn oxide (In:Ga:Zn = 1:4:1)", "defect": "an oxygen vacancy", "method": "Plane-wave PAW DFT in VASP 6.6.1, with the potentials In_d, Ga_d_GW, Zn, O and H, at 450 eV, in a periodic amorphous cell of about 72 metal atoms, made self-consistent at the one k-point (¼, ¼, ¼). Each run begins with a rough one in PBEsol, which in a charged cell gives a BRMIX warning, as it starts from neutral atoms. Every run is a single point at a structure that r²SCAN relaxed in our DFT code, in a cell that a learned potential had quenched. A defect's structure is a minimum from a search about one site. It needn't be the lowest there, nor its charge the stable one. The cell has one defect for about 100 O, and a uniform background cancels any charge. Its O are matched to the perfect film's by the least movement, which also names any vacant site, and a distance from the defect is from the nearest of that site and its H. The O K edge is the absorption of X-rays by one O's 1s electron, in the dipole approximation, as the mean of three polarisations. The cell is made self-consistent, without spin, with a whole 1s electron or half of one taken from that O and from the cell, in the meta-GGA r²SCAN or LAK. With that density held, the empty levels are found at four special k-points. A line's energy is its level, plus the cost in total energy of the whole hole in the same functional, plus one constant for each method, which puts crystalline ZnO's highest peak at 537.6 eV, the median of seven published spectra, which span 1.1 eV. Lines are Gaussians, 1 eV wide at half height, and there are no vibrations or excitations of a second electron. Everything is for 528 to 548 eV. The edge is where the cross-section first reaches 0.25 Mb, the mean energy is weighted by it, and a peak is a maximum that stands out by 3% of the highest. An initial-state shift is the depth of r²SCAN's 1s level with no hole, less the mean in the perfect cell. For that, the levels of the half of the atoms that lie furthest from the defect are aligned with the perfect cell's. The O is the hydroxyl's, or at a vacancy the one within 4 Å whose level the vacancy changes most, up or down. It's compared with the O at the same site of the perfect film. A film's spectrum would be the mean over all its O. In, Ga and Zn count as bonded to O within 2.65, 2.35 and 2.5 Å, and to H within 2.45, 2.2 and 2.25, and H to O within 1.3.", "film's_making": "The film is modelled by 8 cubic, periodic and stoichiometric cells of 174 atoms, with no surface and no hydrogen of their own. A learned potential cooled each from a melt, at 10 K/ps from 1,900 to 700 K, at no pressure. r²SCAN relaxed the cells to zero pressure, though a cube keeps a shear stress of about 1 GPa, and aged them: it put a vacancy (neutral, and +2) or a proton at each O, or a hydride beside each metal atom, relaxed, undid that and relaxed again, and kept any form that was over 0.04 eV lower with no O–O or metal–metal bond. A wider search can still find lower ones. A sputtered or ALD film isn't made so, and its structure may differ.", "known_errors": "At three sites in r²SCAN with a whole hole, a 3×3×3 mesh in place of the four k-points changed the cross-section by 1% on average, and moved the edge and peaks by at most 0.1 eV, though a faint peak can come or go. No larger cell was tried, and no second code has repeated a spectrum.", "lab_check": "Six measured peaks of crystalline β-Ga₂O₃, In₂O₃ and Mg(OH)₂ were compared with our nearest ones. On the scale that we had fixed beforehand, from the highest peaks of ZnO and MgO, r²SCAN's with a whole hole were 1.0 eV off on average, or 30% of the peaks' spacing, which misses our bar of 15%. That matched different peaks of MgO, so after seeing the spectra we set the scale here on ZnO alone. On it the miss is 0.5 eV (15%) with a whole hole in either functional, which is no fresh test. Half a hole does as well on the oxides, but gives no separate first peak in the hydroxide. The heights weren't checked, and we found no measured spectrum of a film like these or of a defect.", "series": "O K edges: oxygen vacancies in amorphous In–Ga–Zn oxide (In:Ga:Zn = 1:4:1)", "cell": {"name": "cell 1, site 95", "atoms_with_no_defect": "In12 Ga48 Zn12 O102", "side_Å": 12.91, "film's_density_g/cm³": 5.53}, "charge": "0", "metals_about_the_vacant_site_in_the_perfect_film": "Ga3", "atoms_within_4_Å_of_the_defect_or_described_below,_by_their_numbers_in_this_cell,_xyz_in_Å": "the vacant site: 0.00 0.00 0.00; Ga 50: 0.51 -0.07 -1.33; Ga 44: -1.07 1.20 0.16; Ga 18: 1.47 -0.17 1.52; O 152: 1.97 -0.80 -0.08; O 167: -0.06 -1.87 -1.59; O 149: 1.67 1.75 1.18; O 166: -0.94 1.59 2.08; Ga 37: -0.59 -2.77 -0.07; O 89: -2.80 0.58 -0.03; O 150: 1.89 1.38 -1.80; O 122: 0.28 -0.90 2.81; O 154: -1.92 -2.20 1.05; O 136: -0.12 0.41 -3.15; O 111: -1.12 3.02 -0.20; Ga 29: 2.18 2.60 -0.46; O 102: 0.86 -3.32 0.97; Ga 27: 0.62 2.49 2.52; Ga 53: 3.36 -1.90 -0.63; Ga 15: -1.86 -0.16 -3.46; O 88: 2.81 -0.48 2.79; In 9: -1.70 -1.85 3.11", "O": "atom 111", "is": "the most changed O within 4 Å", "neighbours_(and_how_many_O_each_metal_has)": "Ga at 1.85 Å (3 O), Zn at 1.95 Å (4 O), In at 2.06 Å (6 O)", "from_the_defect_Å": 3.23, "in_the_perfect_film": "Ga at 1.85 Å (4 O), Zn at 2.01 Å (4 O), In at 2.13 Å (6 O), Zn at 2.28 Å (4 O)", "moved_from_there_Å": 0.26, "initial-state_shift_in_r²SCAN_eV": -0.94, "of_which_the_change_from_the_perfect_film_eV": -0.8, "absorption_in_the_perfect_film": {"cross-section_in_Mb_at_every_0.5_eV_from_528_eV": {"r²SCAN, whole hole": "0.00 0.00 0.00 0.00 0.00 0.00 0.01 0.05 0.15 0.35 0.63 0.98 1.10 1.03 1.01 0.95 1.00 0.93 0.76 0.60 0.50 0.44 0.48 0.53 0.54 0.56 0.56 0.52 0.48 0.45 0.43 0.43 0.44 0.42 0.39 0.37 0.36 0.36 0.36 0.34 0.34", "r²SCAN, half a hole": "0.00 0.00 0.00 0.00 0.00 0.01 0.04 0.09 0.20 0.33 0.49 0.74 0.97 1.09 1.07 1.08 1.21 1.16 0.96 0.78 0.65 0.63 0.65 0.66 0.67 0.65 0.65 0.66 0.62 0.54 0.52 0.55 0.54 0.51 0.49 0.44 0.42 0.41 0.39 0.38 0.41", "LAK, whole hole": "0.00 0.00 0.00 0.00 0.00 0.00 0.01 0.05 0.17 0.38 0.68 0.99 1.01 0.98 1.00 0.95 0.97 0.89 0.71 0.55 0.46 0.43 0.46 0.49 0.49 0.52 0.53 0.50 0.47 0.45 0.43 0.43 0.44 0.42 0.38 0.37 0.35 0.35 0.34 0.33 0.33"}, "peaks_in_eV_(and_Mb)": {"r²SCAN, whole hole": "533.9 (1.10), 536.1 (1.00), 540.7 (0.57)", "r²SCAN, half a hole": "534.6 (1.10), 536.1 (1.22), 540.0 (0.67), 543.7 (0.55)", "LAK, whole hole": "533.7 (1.03), 540.8 (0.53)"}, "edge_eV": {"r²SCAN, whole hole": 532.28, "r²SCAN, half a hole": 532.2, "LAK, whole hole": 532.22}, "mean_energy_eV": {"r²SCAN, whole hole": 538.66, "r²SCAN, half a hole": 538.95, "LAK, whole hole": 538.63}}, "absorption_with_the_defect": {"cross-section_in_Mb_at_every_0.5_eV_from_528_eV": {"r²SCAN, whole hole": "0.00 0.00 0.00 0.00 0.02 0.06 0.12 0.20 0.31 0.45 0.62 0.68 0.69 0.79 0.86 0.93 0.95 0.87 0.68 0.51 0.46 0.53 0.61 0.61 0.56 0.53 0.53 0.50 0.47 0.47 0.49 0.50 0.52 0.55 0.51 0.43 0.39 0.34 0.31 0.32 0.34", "r²SCAN, half a hole": "0.00 0.00 0.00 0.02 0.05 0.09 0.16 0.25 0.33 0.44 0.56 0.63 0.71 0.79 0.87 0.98 1.09 1.03 0.79 0.61 0.58 0.67 0.74 0.71 0.67 0.72 0.70 0.58 0.53 0.55 0.58 0.59 0.64 0.65 0.60 0.54 0.46 0.39 0.39 0.40 0.39", "LAK, whole hole": "0.00 0.00 0.00 0.00 0.02 0.07 0.13 0.20 0.31 0.45 0.59 0.66 0.70 0.80 0.86 0.91 0.92 0.82 0.63 0.49 0.44 0.51 0.58 0.56 0.53 0.52 0.53 0.49 0.45 0.46 0.49 0.49 0.51 0.54 0.50 0.43 0.38 0.33 0.30 0.31 0.34"}, "peaks_in_eV_(and_Mb)": {"r²SCAN, whole hole": "535.9 (0.95), 539.2 (0.62), 544.5 (0.55)", "r²SCAN, half a hole": "536.1 (1.10), 539.1 (0.74), 540.7 (0.73), 544.3 (0.66)", "LAK, whole hole": "535.8 (0.93), 539.1 (0.58), 544.5 (0.54)"}, "edge_eV": {"r²SCAN, whole hole": 531.75, "r²SCAN, half a hole": 531.52, "LAK, whole hole": 531.75}, "mean_energy_eV": {"r²SCAN, whole hole": 538.87, "r²SCAN, half a hole": 539.1, "LAK, whole hole": 538.84}}, "change_from_the_perfect_film_eV": {"edge": {"r²SCAN, whole hole": -0.53, "r²SCAN, half a hole": -0.68, "LAK, whole hole": -0.48}, "mean energy": {"r²SCAN, whole hole": 0.21, "r²SCAN, half a hole": 0.15, "LAK, whole hole": 0.21}}, "run_times": ["r²SCAN ground state, with core levels and field gradients, in VASP, 2 runs (173 to 174 atoms): 453 to 592 s each on 16 vCPUs (AMD EPYC, Intel Xeon).", "r²SCAN single point with a core hole, and its absorption at that density, in VASP, 2 runs (173 to 174 atoms): 2,568 to 3,936 s each on 16 vCPUs (AMD EPYC, Intel Xeon).", "r²SCAN single point with half a core hole, and its absorption at that density, in VASP, 2 runs (173 to 174 atoms): 1,680 to 2,312 s each on 16 vCPUs (Intel Xeon).", "LAK single point with a core hole, and its absorption at that density, in VASP, 2 runs (173 to 174 atoms): 1,679 to 2,418 s each on 16 vCPUs (AMD EPYC, Intel Xeon).", "LAK ground state, with core levels and field gradients, in VASP, 2 runs (173 to 174 atoms): 513 to 651 s each on 16 vCPUs (AMD EPYC)."]}